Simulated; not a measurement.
{"property": "core-level binding energies and their shifts (XPS)", "surface": "bare Al(111)", "species": "What this step leaves on the surface.", "step": "Dissociative adsorption, on bare Al(111): HfCl₄ dissociates at its bond to Cl", "equation": "HfCl₄ → HfCl₃* + Cl*", "notation": "A star marks what is bound to the surface.", "molecules": ["HfCl₄, hafnium tetrachloride"], "structure_from": "r²SCAN+rVV10 in our DFT code relaxed it, after a search with a learned potential. In that functional the step's energy is -0.56 eV, where a negative one is downhill. That doesn't show that the step occurs, and the product may have lower forms.", "series": ["Core levels after a step on several surfaces: HfCl₄ dissociates at its bond to Cl, changing the surface", "Core levels after a step on bare Al(111): MCl₄ dissociates at its bond to Cl, changing the central atom M", "Core levels after a step on bare Al(111): HfL₄ dissociates at its bond to L, changing the ligand L"], "slab": "The slab was cut from the bulk crystal, with 4 atomic layers. The lowest 2 are held at the bulk's places. Here its cell has 64 Al, Hf and 4 Cl in all, on 1.10 nm², which makes 0.91 of the added species per nm².", "definition": "A binding energy is the energy that takes one electron out of that atom's core shell, with the other electrons relaxed and the nuclei held, as in the main line of an X-ray photoelectron spectrum (XPS). It counts from the Fermi level. For a shift from a gas, the clean face's work function is added. A shift is this line less the other, so that a positive one is a higher binding energy. Its initial-state part is the change in the depth of the shell's Kohn–Sham level without a hole, and its final-state part is the rest, which is negative where the hole is better screened. Satellites, multiplets and vibrations are left out.", "method": "Plane-wave PAW DFT in VASP 6.6.1, in r²SCAN, RPBE and PBEsol, all on that one structure, with a cutoff of 450 eV, real-space projectors, Gaussian smearing of 0.15 eV, a Γ-centred 3×3 mesh, and the Coulomb kernel cut off across the vacuum. The PAW files are Al_GW, Hf_sv_GW and Cl_GW. Each energy is the difference of two self-consistent total energies, with and without the hole (ΔSCF). The hole is spherical and has no spin, and the rest of the core is frozen. The runs have no spin. The electron goes to the Fermi level. Our own classical correction, for a charge and its mirror image with the calculated dipole, takes out the repulsion of the hole's periodic images. Charges are Bader's, from critic2, and count the hole's own. They're only a rough guide to a shift, since a hole makes its atom's basin swell, and the border between two atoms of one element moves easily. So a species' gain of Bader electrons overstates what the hole draws from the slab, most of all where its atom is bonded to the surface. A bond here is a distance within about 0.4 Å of the sum of two covalent radii.", "scale": "The calculation gives only differences, so each functional is made to match one measured line of each element, which no shift depends on: Hf 4f7/2 at 14.2 eV from the Fermi level in hafnium (as given by the X-Ray Data Booklet); Cl 2p3/2 at 207.39 eV in HCl gas (as given by Beach, 1985); Al 2p3/2 at 72.7 eV from the Fermi level in aluminium (as given by Preobrajenski et al., 2021).", "known_errors": "Our lab check was on faces of metals, clean and with atoms or small molecules. r²SCAN missed 19 measured shifts of the substrate's own top atoms by 0.07 eV on average, or 20% of their mean size (RPBE by 0.06 eV and PBEsol by 0.06 eV), and by 0.1 at most, and had the right sign in 15 of the 15 of 0.2 eV or more. It missed 34 binding energies by 0.20 eV on average, or 0.05% (RPBE by 0.26 eV and PBEsol by 0.27 eV), and by 0.7 at most. In a change of those from one species or surface to another it missed by 0.29 eV, or 23% of the changes' mean size. That met our own marks. It had no case like this one, with such a species on this sort of substrate, so these values' errors may be larger. A transition metal's own line in a compound is less sure: r²SCAN missed 6 measured shifts of Ti, Cr, Fe and Co between gases by 0.45 eV on average, or 18% (HSE06 by 0.30 eV). The scale of Hf is set in a metallic crystal, and carries over to other materials less well. On such scales r²SCAN's binding energies of gases were off from measurements by -0.1 to +0.1 eV for Sn, -1.2 to -0.3 eV for Ti, -1.1 to -0.3 eV for Cr, +0.3 to +0.4 eV for Fe and +0.2 to +0.9 eV for Co (at most 0.3%), and no other element was tested. A distance between such a line and another element's has that error too, and shifts between like compounds should be surer. On the molecules by which we chose the PAW files, r²SCAN's shifts differed on average from those of all-electron PySCF, whose whole core relaxes, by 0.04 eV for Hf (2%; 3 molecules; 0.25 eV in the final-state part alone), 0.09 eV for Cl (3%; 7 molecules; 0.03 eV in the final-state part alone) and 0.15 eV for Al (6%; 6 molecules; 0.09 eV in the final-state part alone). In tests on Al, Cu or Ru, a line moved by 0.02 eV on average and 0.07 at most with the holes twice as far apart, at the same coverage (6 holes, in PBEsol); by 0.01 eV on average and 0.02 at most with a finer k-mesh (6 holes, in PBEsol); by 0.04 eV on average and 0.14 at most with a cutoff of 600 eV and exact projectors (6 holes, in r²SCAN). At the top of a tall species the holes' distance moved one by 0.11 eV. No thicker slab of a metal was tested. No shift of a surface species from a free molecule was checked against measurements, and such a one also has the error of the face's vacuum level. The lines are for this coverage, and include the field of the species in the other cells. In three PBEsol tests outside metals, a quarter of the coverage moved a line by 0.14 to 0.37 eV, or 14 to 27% of the species' change to the vacuum level. A line also depends on its structure: bonds 0.02 Å shorter moved one molecule's Hf 4f by 0.22 eV.", "substrate": {"about": "Its own lines are of a hole in a supercell of 64 atoms of the bulk crystal, at the slab's calculated lattice. The scales' crystals have lattices of their own, so even a pure metal's line can differ a little from the one that sets its scale.", "binding_energy_eV": {"Al 2p3/2": {"r²SCAN": 72.65, "RPBE": 72.64, "PBEsol": 72.64}}, "clean_face's_work_function_eV": {"r²SCAN": 4.07, "RPBE": 3.97, "PBEsol": 4.1}, "work_function_with_the_species_in_r²SCAN_eV": 5.11}, "lines": [{"line": "Hf 4f7/2", "atom": "Hf1", "which_is": "Hf in Cl3Hf, bonded to 3 Cl, and to 3 Al of the surface", "atoms_like_it_with_itself": 1, "bond_lengths_ang": {"Cl": [2.33, 2.33, 2.34], "surface Al": [2.97, 2.98, 3.02]}, "height_over_the_clean_face's_outermost_heavy_atom_ang": 2.5, "binding_energy_eV": {"r²SCAN": 15.87, "RPBE": 15.76, "PBEsol": 15.69}, "shifts": [{"from": "free HfCl4's Hf bonded to 4 Cl", "eV": {"r²SCAN": -4.33, "RPBE": -4.19, "PBEsol": -4.1}, "initial-state_part_in_r²SCAN_eV": -1.27, "final-state_part_in_r²SCAN_eV": -3.06}], "in_r²SCAN": {"bader_charge_without_and_with_the_hole_e": [1.88, 1.29], "species'_gain_of_bader_electrons_with_the_hole": 1.38, "correction_for_the_hole's_images_already_included_eV": 0.0}}, {"line": "Cl 2p3/2", "atom": "Cl2", "which_is": "Cl, bonded to Al of the surface", "atoms_like_it_with_itself": 1, "bond_lengths_ang": {"surface Al": [2.18]}, "height_over_the_clean_face's_outermost_heavy_atom_ang": 2.5, "binding_energy_eV": {"r²SCAN": 197.99, "RPBE": 198.03, "PBEsol": 198.09}, "shifts": [{"from": "free HfCl4's Cl bonded to Hf", "eV": {"r²SCAN": -4.07, "RPBE": -4.03, "PBEsol": -3.95}, "initial-state_part_in_r²SCAN_eV": -1.72, "final-state_part_in_r²SCAN_eV": -2.35}], "in_r²SCAN": {"bader_charge_without_and_with_the_hole_e": [-0.81, -0.09], "species'_gain_of_bader_electrons_with_the_hole": 0.39, "correction_for_the_hole's_images_already_included_eV": -0.02}}, {"line": "Cl 2p3/2", "atom": "Cl3", "which_is": "Cl in Cl3Hf, bonded to Hf", "atoms_like_it_with_itself": 3, "bond_lengths_ang": {"Hf": [2.33]}, "height_over_the_clean_face's_outermost_heavy_atom_ang": 3.3, "binding_energy_eV": {"r²SCAN": 198.76, "RPBE": 198.81, "PBEsol": 198.85}, "shifts": [{"from": "free HfCl4's Cl bonded to Hf", "eV": {"r²SCAN": -3.3, "RPBE": -3.25, "PBEsol": -3.19}, "initial-state_part_in_r²SCAN_eV": -1.08, "final-state_part_in_r²SCAN_eV": -2.22}], "in_r²SCAN": {"bader_charge_without_and_with_the_hole_e": [-0.62, 0.02], "species'_gain_of_bader_electrons_with_the_hole": 0.69, "range_of_the_like_atoms'_initial-state_shifts_from_this_one_eV": [-0.02, 0.03], "correction_for_the_hole's_images_already_included_eV": -0.06}}, {"line": "Al 2p3/2", "atom": "Al4", "which_is": "surface Al bonded to 9 Al, and to Hf of the species", "atoms_like_it_with_itself": 3, "bond_lengths_ang": {"Al": "2.79 to 2.85", "species Hf": [3.02]}, "height_over_the_clean_face's_outermost_heavy_atom_ang": 0.0, "binding_energy_eV": {"r²SCAN": 72.43, "RPBE": 72.48, "PBEsol": 72.51}, "shifts": [{"from": "the substrate's own line", "eV": {"r²SCAN": -0.22, "RPBE": -0.16, "PBEsol": -0.13}, "initial-state_part_in_r²SCAN_eV": -0.22, "final-state_part_in_r²SCAN_eV": 0.0}], "in_r²SCAN": {"bader_charge_without_and_with_the_hole_e": [-0.09, -1.48], "correction_for_the_hole's_images_already_included_eV": 0.0}}, {"line": "Al 2p3/2", "atom": "Al5", "which_is": "surface Al bonded to 6 Al, and to Cl of the species", "atoms_like_it_with_itself": 1, "bond_lengths_ang": {"Al": [2.85, 2.85, 2.85, 2.86, 2.86, 2.86], "species Cl": [2.18]}, "height_over_the_clean_face's_outermost_heavy_atom_ang": 0.3, "binding_energy_eV": {"r²SCAN": 73.02, "RPBE": 73.04, "PBEsol": 73.04}, "shifts": [{"from": "the substrate's own line", "eV": {"r²SCAN": 0.37, "RPBE": 0.4, "PBEsol": 0.39}, "initial-state_part_in_r²SCAN_eV": 0.26, "final-state_part_in_r²SCAN_eV": 0.11}], "in_r²SCAN": {"bader_charge_without_and_with_the_hole_e": [0.84, -0.38], "correction_for_the_hole's_images_already_included_eV": 0.0}}], "agreement_of_the_functionals": {"shifts_whose_sign_they_agree_on": 5, "shifts_whose_sign_they_disagree_on": 0, "their_mean_span": "0.12 eV, or 5% of the shifts' mean size"}, "clean_face's_top_atoms'_binding_energies_in_r²SCAN_eV": ["Al bonded to 9 Al, 0.0 Å deep: 72.58", "Al bonded to 12 Al, 2.3 Å deep: 72.63"], "structure": {"about": "In Å, with z along the outward normal. The atoms with lines are numbered, and the rest of the species and the slab's nearest atoms follow.", "cell_ang": [[11.281, 0.0, 0.0], [-5.641, 9.77, 0.0], [0.0, 0.0, 21.0]], "atoms": ["Hf1 0.00 0.00 0.00", "Cl2 -1.47 4.21 0.05", "Cl3 1.42 1.63 0.88", "Al4 -0.03 1.69 -2.50", "Al5 -1.44 4.13 -2.13", "Cl 0.76 -2.04 0.85", "Cl -2.12 0.31 0.92", "Al -1.44 2.53 -4.76", "Al -0.03 0.06 -4.78", "Al 1.39 2.50 -4.79", "Al 1.39 4.12 -2.50", "Al 1.41 -0.75 -2.50", "Al -1.45 -0.77 -2.49", "Al -2.84 6.58 -2.52", "Al 2.82 1.70 -2.47", "Al -2.88 1.70 -2.50", "Al -0.03 6.59 -2.52", "Al -4.27 4.13 -2.50", "Al -2.82 4.93 -4.76", "Al -0.05 4.93 -4.77"]}, "run_times": ["the ground state of a slab in VASP, in PBEsol and then RPBE and then r²SCAN (69 atoms): 920 s on 16 vCPUs (AMD EPYC).", "a core hole of a slab in VASP, in PBEsol and then RPBE and then r²SCAN, 5 runs (69 atoms): 418 to 949 s each on 16 vCPUs (AMD EPYC, Intel Xeon)."]}